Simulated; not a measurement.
{"formula": "C10H20O2", "space_group": "P2_1", "property": "refractive index and optical absorption", "method": {"name": "r²SCAN+rVV10 by independent particles, moved to HSE06's gap, without excitons, local fields, phonons or spin–orbit coupling", "program": "dft", "known_error": "In our tests on three crystals of molecules or rare-gas atoms the refractive index was 6 to 9% too high, partly because their relaxed cells are denser than the measured ones."}, "notes": ["The onsets rest on HSE06's gap, which is too narrow in such crystals, and leave out excitons, which lower a real edge and so take back much of that error, or reverse it. In our two tests, that gap lay 0.3 and 0.4 eV above the measured edge of absorption.", "The remaining notes are on the crystal's structure and ground state.", "In a crystal of molecules, the gap in r²SCAN+rVV10 was typically 35 to 45% narrower than by G₀W₀ in our tests."], "structure": {"cell": {"a": 9.061, "b": 6.037, "c": 9.828, "beta": 114.44}, "sites": [["C", "2a", 0.0145, 0, 0.1498], ["C", "2a", 0.1856, 0.0778, 0.2447], ["C", "2a", 0.1852, 0.8217, 0.5853], ["C", "2a", 0.1956, 0.3028, 0.3201], ["C", "2a", 0.2454, 0.1521, 0.7506], ["C", "2a", 0.2926, 0.1143, 0.1604], ["C", "2a", 0.3164, 0.9861, 0.6772], ["C", "2a", 0.3716, 0.3804, 0.3656], ["C", "2a", 0.4403, 0.2365, 0.274], ["C", "2a", 0.4673, 0.8741, 0.7943], ["H", "2a", 0.0147, 0.8377, 0.1009], ["H", "2a", 0.0484, 0.6161, 0.9414], ["H", "2a", 0.0578, 0.4859, 0.7852], ["H", "2a", 0.08, 0.9103, 0.5049], ["H", "2a", 0.1108, 0.4172, 0.2381], ["H", "2a", 0.1393, 0.2313, 0.6643], ["H", "2a", 0.1444, 0.7246, 0.6572], ["H", "2a", 0.161, 0.2949, 0.4142], ["H", "2a", 0.2049, 0.0652, 0.8271], ["H", "2a", 0.2264, 0.7068, 0.5225], ["H", "2a", 0.2287, 0.2213, 0.0634], ["H", "2a", 0.2458, 0.9543, 0.3326], ["H", "2a", 0.3247, 0.9611, 0.1197], ["H", "2a", 0.3555, 0.08, 0.6024], ["H", "2a", 0.3761, 0.5567, 0.3413], ["H", "2a", 0.384, 0.6026, 0.8546], ["H", "2a", 0.4333, 0.2714, 0.9263], ["H", "2a", 0.4445, 0.3597, 0.4854], ["H", "2a", 0.4502, 0.5041, 0.1378], ["H", "2a", 0.4771, 0.6121, 0.6525], ["O", "2a", 0.3564, 0.3232, 0.8268], ["O", "2a", 0.4252, 0.749, 0.897]], "relaxed_in": "r²SCAN+rVV10", "starting_structure": "a measured one from the Crystallography Open Database"}, "values": {"refractive_index_at_long_wavelengths": 1.57, "electronic_permittivity": 2.45, "refractive_index_at_589_nm": 1.58, "refractive_index_at_589_nm_by_polarisation": {"at 31° from a": 1.57, "along b": 1.58, "at 56° from c": 1.58}, "birefringence_at_long_wavelengths": 0.011, "birefringence_at_589_nm": 0.012, "abbe_number": 73, "onset_of_direct_absorption_at_1_per_μm_eV": 7.43, "onset_above_band_gap_eV": 0.22, "onset_of_direct_absorption_at_10_per_μm_eV": 8.42, "direct_absorption_at_589_nm_per_μm": 0, "efficiency_of_an_ideal_solar_cell_0.5_μm_thick_by_direct_absorption_percent": 0.0}, "ground_state": {"method": "r²SCAN+rVV10", "program": "dft", "energy_above_hull_meV_per_atom": 84, "magnetic_order": "none"}, "notes_on_the_results": {"notes": ["Every transition is moved up by 1.19 eV, which makes the least direct gap 7.25 eV, as in HSE06. The band gap in HSE06 is 7.21 eV, and without phonons nothing is absorbed between the two.", "The transition across r²SCAN+rVV10's least direct gap, at Γ, is weak: its Kane energy 2|p|²/m is 0.02 eV, as a mean over polarisations. The first transition at that point whose mean Kane energy is 1 eV or more lies 1.89 eV higher.", "Some polarisation reaches 1 per μm at 7.35 eV, and at 7.53 eV all of them do, a spread of 0.18 eV. The first polarisation lies at 9° from a and the last along b, 90° apart.", "The remaining notes are on the crystal's structure and ground state.", "Its volume ends 6% smaller than in the measured structure from which it began. The calculation leaves out thermal and zero-point expansion."]}, "run_times": {"this_property": ["HSE06 single point with band energies (64 atoms, 12 k-points, bands at 5 k-points): 38 s on 16 vCPUs (AMD EPYC).", "r²SCAN+rVV10 single point with independent-particle optics (64 atoms, 36 k-points, 18-point k-mesh for the optics, 213 bands, k·p interpolation between the k-points): 36 s on 16 vCPUs (AMD EPYC).", "r²SCAN+rVV10 single point with independent-particle optics (64 atoms, 36 k-points, 1 k-point for the optics, 101 empty bands): 28 s on 16 vCPUs (AMD EPYC).", "Together these used 27 vCPU-minutes."]}}